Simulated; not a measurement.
{"formula": "TiCrMn", "space_group": "Imma", "property": "optical response and colour of a metal", "method": {"name": "r²SCAN", "program": "dft", "known_error": "In our tests on 21 metals, its reflectance near 633 nm missed the measured one by 4 percentage points in the median, but by 19 to 28 in copper, TiN and AuAl₂, and in an earlier test by 38 in VN."}, "notes": ["The spectrum is that of independent particles, without local fields or spin–orbit coupling. The free electrons' damping isn't calculated, but taken as 0.1 eV. The transitions between bands are smeared by 0.1 eV, and their lifetimes, which would smooth peaks and dips, are left out.", "A reflectance is a flat surface's at normal incidence, and the colour is that of its mirror reflection in daylight. They and ε are means over polarisations. The film is free-standing and has that mean ε, and the sunlight is AM1.5G. The sphere is far smaller than the wavelength, and a value for a range is a mean over photon energy.", "These are the figures of the magnetic order that is given, and can change much with that order. The plasma energy and colour can be far off if the moments are false.", "The lowest plasmon is taken as the first energy at which ε₁ rises through zero with an ε₂ under 2, or under 5 if that zero is sharp. The strongest peak of energy loss can lie far higher. Over 8 eV ε₁ often grazes zero, so the plasmon can be many eV wide, and another zero could have counted. Its energy hasn't been tested against measurement.", "The remaining notes are on the crystal's structure and ground state.", "r²SCAN puts the magnetic metals Cr, Fe and Co too low in energy beside many of their compounds, so one that has been made can seem unstable, most of all where that element is among its competing phases.", "r²SCAN can give a metal moments that are too large, or that the real one lacks, and can choose the wrong order."], "structure": {"cell": {"a": 4.718, "b": 4.998, "c": 6.788}, "sites": [["Ti", "4e", 0, 0.25, 0.6243], ["Cr", "4c", 0.25, 0.25, 0.25], ["Mn", "4a", 0, 0, 0]], "relaxed_in": "r²SCAN", "starting_structure": "a calculated one from the Alexandria database"}, "values": {"unscreened_plasma_energy_of_free_electrons_eV": 3.72, "least_unscreened_plasma_energy_over_polarisations_eV": 3.4, "polarisation_of_plasmon_and_onset": "along a", "lowest_plasmon_eV": 10.65, "interband_onset_eV": null, "reflectance_percent": {"450 nm": 59, "550 nm": 61, "633 nm": 63, "650 nm": 62}, "permittivity_at_633_nm": {"ε1": 2.0, "ε2": 38}, "interband_ε2": {"0.5 eV": 41, "0.75 eV": 40, "1 eV": 45, "1.25 eV": 44, "1.5 eV": 41, "2 eV": 37, "3 eV": 22, "5 eV": 9.5}, "colour_CIELAB": {"L*": 83, "a*": 0, "b*": 2, "C*": 2}, "sunlight_absorbed_by_an_opaque_piece_percent": 38, "daylight_through_a_10_nm_film_percent": 13, "width_of_hyperbolic_range_eV": 0.0, "absorption_of_a_small_sphere_in_water_um2_per_um3": {"400 to 700 nm": 9.5, "700 to 1350 nm": 2.9}, "mean_interband_ε2_from_800_to_2500_nm": 43}, "ground_state": {"method": "r²SCAN", "program": "dft", "energy_above_hull_meV_per_atom": 68, "magnetic_order": "ferrimagnetic"}, "notes_on_the_results": {"notes": ["The free electrons' plasma energy is 3.72 eV (4.2 along a, 3.4 along b and 3.5 along c). The plasmon is given for light polarised along a, where the crystal conducts best. That polarisation's ε₁ first rises through zero at 0.63 eV, but with an ε₂ of 55 that is too damped to count as a plasmon. The lowest zero that is sharp, or has little loss, is the plasmon at 10.65 eV.", "Up to 8 eV, the mean ε₂ of the transitions between bands has a local peak of 45 at 1.1 eV. For light polarised along a, the ε₂ of the transitions between bands is already over 1 at 0.3 eV, the lowest energy that is looked at, so no onset is given. A clear window, in which it stays under 1 just above the plasmon, is looked for only where the plasmon lies under 5 eV.", "At 633 nm, by axis, ε is −1.0 + 37i along a, 5.8 + 35i along b and 1.3 + 41i along c. Depending on the polarisation, it reflects 64% along a, 60% along b and 64% along c, a contrast of 4 points.", "The absorption of a small sphere of it in water has no strong, clear peak between 0.5 and 5 eV, but rises to 46 μm² per μm³ by 5 eV. The sphere's plasmon needs ε₁ near −3.5 and a small ε₂.", "From 1.91 eV to 2.39 eV, ε₁ is negative for one polarisation and positive for another, and that is the widest of several such stretches. But to count as hyperbolic it has to be larger in size than ε₂ in both, and no such range is 0.05 eV wide. Within that stretch it comes nearest at 2.28 eV, where ε is −3.3 + 31i along a, 2.4 + 30i along b and −3.4 + 30i along c."]}, "run_times": {"this_property": ["r²SCAN single point with independent-particle optics (6 atoms, 1,152 k-points, 576-point k-mesh for the optics, 100 bands, k·p interpolation between the k-points, spin-polarised): 2.6 min on 4 vCPUs (AMD EPYC)."]}}